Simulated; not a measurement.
{"step": "Si–H → bare Si + H on a nearby anion", "site": "a dangling bond on Si, backed by two C and one N", "place": "0.6 Å into the 4H-SiC from interface 2, 4H-SiC(11-20) under nitrided SiO₂", "stack": "nitrided SiO₂ on 4H-SiC(11-20)", "series": ["the step X–H → bare X + H on a nearby anion (X is the site's own atom), at the dangling bonds in a stack of nitrided SiO₂ on 4H-SiC(11-20)"], "model": "The clean cell has 251 atoms and is 10.7 × 10.1 Å in the plane. It repeats 15 Å of 4H-SiC and 12 Å of amorphous SiO₂, with no vacuum. In the plane the 4H-SiC has r²SCAN's lattice constant (a = 3.078 Å). The film is one small, fully bonded network of about 2.3 g/cm³, which stands in for the glass. Each face has seven Si–O and one C–Si bonds to the film, with six threefold N atoms in place of C. The cell is one of 48 networks that were annealed by switching bonds under a model of springs, with four H atoms on chosen sorts of site. The learned potential PET-MAD relaxed the lowest, and r²SCAN chose among eight for a low energy, a clean gap, a small field in the channel and a usual density. The cell was aged until 47 anneals and pushes with PET-MAD proposed nothing that r²SCAN put 0.01 eV lower. r²SCAN then relaxed its atoms and its period. A real interface has many local structures, and this is only one.", "method": "Plane-wave PAW DFT in our DFT code, with waves that fade out about a cutoff of 510 eV and end at 561, the one k-point (¼, ¼, ¼) and 0.01 eV of Gaussian smearing. A model of springs sketched routes for this step, with its possible partners and the sides from which they meet. A learned potential followed those, and proposed 2 routes. The meta-GGA r²SCAN took a single point at each one's top, and relaxed the ends of each, with all atoms free in a fixed lattice. It ran a climbing-image nudged elastic band of five inner images on 1 of them. The screened hybrid HSE06 then relaxed that route's ends and band again. The values in the double range-separated hybrid HISS are single points on HSE06's structures. The values in the GGA RPBE are single points on r²SCAN's structures. The periodic images of each stage's fitted dipole are removed by this study's own model of layered dielectrics. Every functional's start, top and end were solved with a search for lower electronic states. This is one step at one site of one model, and another mechanism can be lower. The energies have no vibrations, tunnelling or temperature.", "known_errors": "Against 10 measured activation energies of H₂'s reaction with dangling bonds and of the H's loss, with zero-point terms, HSE06 was 0.35 eV off on average (16% of their size). That missed our marks, but beat predicting no change between like cases. The others' mean misses were: HISS 0.36 eV (17%), r²SCAN 0.39 eV (18%). At the Si and Ge of a channel, its barriers counted from H₂ in the gas were on average 0.33 eV too low (21%), and its energies to free an H atom 0.48 eV too high (18%). Some of the measured barriers count from H₂ dissolved in the oxide, which could move that first error by 0.1 eV (6%) either way. Those are all in Si, SiGe, SiC or SiO₂, and no other material's, passivant's or step's energy was checked. In 162 cases drawn at random, a wider search from another seed found a top over 0.1 eV lower in r²SCAN for 11, by up to 1.05 eV (65% of its barrier). In 124 cases, VASP's r²SCAN barrier on the same structures differed by 0.01 eV on average (0.9%).", "conventions": "The reaction energy is the end's less the start's. Each is this route's own local minimum, with the reactants or the products side by side, and their lowest form can lie well under it. Atoms keep their numbers in the clean stack, but for added ones and the site's own H, which follow those, and z runs across the layers. Each near atom is given in one periodic image, so a bond may cross the cell's edge. An IAO charge is an atom's charge in our DFT code's intrinsic atomic orbitals.", "bonds_in_HSE06": {"broken": ["Si1–H252"], "formed": ["N2–H252"]}, "barrier_eV": {"HSE06": 3.26, "HISS": 3.53, "r²SCAN": 3.23, "RPBE": 3.05}, "reverse_barrier_eV": {"HSE06": 1.5, "HISS": 1.61, "r²SCAN": 1.39, "RPBE": 1.4}, "reaction_energy_eV": {"HSE06": 1.77, "HISS": 1.92, "r²SCAN": 1.83, "RPBE": 1.65}, "agreement_of_the_functionals": {"spread_of_the_barrier": "0.48 eV, or 15% of HSE06's barrier", "all_give_the_reaction_energy_one_sign": true}, "paths": {"HSE06": {"distance_along_it_angstrom": [0.0, 0.64, 1.33, 1.95, 2.36, 2.86, 3.2], "uncorrected_energy_eV": [0.0, 0.3, 1.54, 3.26, 2.52, 1.87, 1.77], "lengths_angstrom": {"Si1–H252": [1.47, 1.47, 1.48, 1.62, 1.95, 2.33, 2.49], "N2–H252": [2.61, 2.4, 1.95, 1.33, 1.04, 1.02, 1.02]}}, "r²SCAN": {"distance_along_it_angstrom": [0.0, 0.65, 1.31, 1.98, 2.41, 2.86, 3.21], "uncorrected_energy_eV": [0.0, 0.31, 1.44, 3.23, 2.49, 1.95, 1.83], "lengths_angstrom": {"Si1–H252": [1.47, 1.47, 1.47, 1.63, 1.99, 2.33, 2.49], "N2–H252": [2.62, 2.4, 1.99, 1.33, 1.04, 1.02, 1.03]}}}, "hydrogen's_vibrations_in_r²SCAN": {"moving_atoms_with_all_others_held": ["H252"], "harmonic_modes_per_cm": {"start": [783, 806, 2237], "top": ["1461i", 991, 1719], "end": [967, 1071, 3266]}, "zero_point_energy_to_add_eV": {"barrier": {"H": -0.069, "D": -0.049}, "reverse_barrier": {"H": -0.161, "D": -0.114}, "reaction_energy": {"H": 0.092, "D": 0.065}}}, "rates": {"about": "Estimates as (kT/h) exp(−barrier/kT), with any zero-point term above, and with no entropy or tunnelling. They are for atoms that already lie as at that end, so the supply of a reactant isn't in them. A barrier under 0.15 eV has none, nor has a path with no top between its ends, or an end that is held or that lies over a dip. The isotope ratio is from the harmonic partition functions of the modes above. An error of 0.1 eV is a factor of 18 at 125 °C, and of 6 at 400 °C.", "forward at 125 °C": {"log10_per_second": {"HSE06": -27.5, "HISS": -30.9, "r²SCAN": -27.1, "RPBE": -24.8}, "spread_in_decades": 6.1, "rate_over_that_with_D_for_every_moving_H": 2.0}, "forward at 400 °C": {"log10_per_second": {"HSE06": -10.7, "HISS": -12.8, "r²SCAN": -10.5, "RPBE": -9.2}, "spread_in_decades": 3.6, "rate_over_that_with_D_for_every_moving_H": 1.7}, "reverse at 125 °C": {"log10_per_second": {"HSE06": -4.0, "HISS": -5.4, "r²SCAN": -2.6, "RPBE": -2.8}, "spread_in_decades": 2.8, "rate_over_that_with_D_for_every_moving_H": 4.1}, "reverse at 400 °C": {"log10_per_second": {"HSE06": 3.1, "HISS": 2.3, "r²SCAN": 3.9, "RPBE": 3.9}, "spread_in_decades": 1.6, "rate_over_that_with_D_for_every_moving_H": 2.4}}, "electrons_in_HSE06": {"gap of 4H-SiC, eV": 3.13, "start": {"iao_charges": {"H252": -0.11, "Si1": 1.02, "N2": -1.07}}, "top": {"iao_charges": {"H252": 0.2, "Si1": 0.58, "N2": -0.99}, "localised orbitals over the valence edge of 4H-SiC": [{"eV": 0.83, "spin": "both", "filling": 1.0, "largest_shares": {"Si1": 0.31, "H252": 0.18, "N2": 0.14, "C8": 0.07}}]}, "end": {"iao_charges": {"H252": 0.33, "Si1": 0.39, "N2": -0.89}, "localised orbitals over the valence edge of 4H-SiC": [{"eV": 1.17, "spin": "both", "filling": 1.0, "largest_shares": {"Si1": 0.53, "C8": 0.09}}]}}, "ends_in_HSE06": {"start": [{"atom": "H252", "bonds_angstrom": {"Si1": 1.473}}, {"atom": "Si1", "bonds_angstrom": {"H252": 1.473, "N2": 1.775, "C20": 1.902, "C8": 1.927}, "bond_angles_degrees": [106.2, 106.7, 108.4, 109.5, 110.3, 115.5]}, {"atom": "N2", "bonds_angstrom": {"Si11": 1.759, "Si17": 1.761, "Si1": 1.775}, "bond_angles_degrees": [114.1, 115.1, 116.5]}], "end": [{"atom": "H252", "bonds_angstrom": {"N2": 1.024}}, {"atom": "Si1", "bonds_angstrom": {"C20": 1.992, "C8": 2.038, "N2": 2.104}, "bond_angles_degrees": [96.3, 101.8, 102.8]}, {"atom": "N2", "bonds_angstrom": {"H252": 1.024, "Si17": 1.818, "Si11": 1.821, "Si1": 2.104}, "bond_angles_degrees": [99.4, 106.4, 107.4, 109.0, 114.2, 118.7]}]}, "near_atoms_in_HSE06_angstrom": {"start": {"H252": [-0.69, -1.52, -0.24], "N2": [-0.02, 0.54, 1.21], "Si1": [0.05, -1.22, 1.0], "Si11": [-1.61, 1.29, 1.03], "O210": [-2.23, 0.99, -0.45], "O229": [0.1, -0.6, -2.79], "C8": [1.82, -1.97, 0.92], "Si17": [0.92, 1.17, 2.55], "O213": [3.01, 0.48, -0.17], "Si176": [2.94, -1.15, -0.4], "C20": [-0.86, -1.97, 2.48], "O206": [0.78, 3.23, -0.23], "N12": [-1.54, 3.04, 1.26], "C30": [-2.63, 0.57, 2.47], "C22": [2.68, 0.54, 2.57], "O245": [0.54, -3.08, -2.21], "Si29": [-2.65, -1.32, 2.53], "Si5": [0.04, 3.74, 1.13], "Si21": [2.68, -1.35, 2.55], "C34": [0.04, 0.55, 4.1], "C18": [0.98, 3.05, 2.57], "Si33": [0.02, -1.35, 4.07], "Si7": [1.74, -3.93, 0.95], "O207": [-2.61, -3.81, -0.25], "Si19": [-0.82, -3.86, 2.52], "N6": [0.11, -4.57, 1.21]}, "top, those over 0.1 Å from the start": {"H252": [0.0, 0.0, 0.0], "Si1": [0.03, -1.37, 0.87]}, "end, those over 0.1 Å from the start": {"H252": [0.51, 0.95, 0.31], "N2": [0.0, 0.63, 1.14], "Si1": [-0.09, -1.43, 0.73]}}, "run_times": ["r²SCAN relaxation in our DFT code (251 atoms): 35 s on 16 vCPUs (AMD EPYC).", "r²SCAN single point with a search for lower states in our DFT code, 4 runs (251 atoms): 76 to 338 s each on 16 vCPUs (AMD EPYC, AMD EPYC 9755).", "sketches of the reaction's routes from a model of springs: 4 s on 2 vCPUs (Intel Xeon).", "searches for saddles and their ends with a learned potential, and not DFT (251 atoms): 14 s on one shared H100.", "r²SCAN single point in our DFT code, 2 runs (251 atoms): 26 to 52 s each on 16 vCPUs (AMD EPYC, Intel Xeon 6975P-C).", "r²SCAN relaxation of a reaction's end in our DFT code, 4 runs (251 atoms): 58 to 122 s each on 16 vCPUs (Intel Xeon).", "r²SCAN elastic band in our DFT code (251 atoms): 898 s on 16 vCPUs (AMD EPYC 9755).", "HSE06 relaxation in our DFT code (251 atoms): 246 s on 16 vCPUs (AMD EPYC).", "HSE06 single point with a search for lower states in our DFT code (251 atoms): 25 s on one H200.", "HSE06 relaxation of a reaction's end in our DFT code, 2 runs (251 atoms): 147 to 180 s each on 16 vCPUs (AMD EPYC, Intel Xeon 6975P-C).", "HSE06 elastic band in our DFT code (251 atoms): 3,057 s on 16 vCPUs (AMD EPYC).", "HSE06 single point with a search for lower states in our DFT code, 3 runs (251 atoms): 699 to 1,103 s each on 16 vCPUs (AMD EPYC, Intel Xeon).", "HISS single point with a search for lower states in our DFT code, 3 runs (251 atoms): 911 to 2,558 s each on 16 vCPUs (AMD EPYC, Intel Xeon).", "HISS single point with a search for lower states in our DFT code (251 atoms): 45 s on one H200.", "RPBE single point with a search for lower states in our DFT code, 4 runs (251 atoms): 60 to 132 s each on 16 vCPUs (AMD EPYC, AMD EPYC 9755).", "r²SCAN displacements of hydrogen in our DFT code, 3 runs (251 atoms): 111 to 269 s each on 16 vCPUs (AMD EPYC, AMD EPYC 9755)."]}